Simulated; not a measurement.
{"formula": "SnGe3O8", "space_group": "Immm", "property": "spin–orbit splittings at the band edges", "method": {"name": "r²SCAN with spin–orbit coupling", "program": "dft", "known_error": "In our tests on 11 semiconductors with no atom heavier than tellurium, r²SCAN's split-off energies were typically 5% under the measured ones (in Carrier and Wei, arXiv:cond-mat/0403409), while its gaps are usually too narrow, and its spin splittings have had only one test against measurement (Sakano et al., arXiv:1205.3005)."}, "notes": ["The bands, and so the gap, were made self-consistent with spin–orbit coupling, with no atom moved.", "The crystal has an inversion, which with time reversal keeps every level twofold, so no band's spins are split.", "The remaining notes are on the crystal's structure and ground state.", "The gap of an oxide of Zn, Cd, In or tetravalent Sn in r²SCAN is often half the real one."], "values": {"r²SCAN_gap_without_the_coupling_eV": 2.1, "r²SCAN_gap_with_the_coupling_eV": 2.1, "valence_top_at": "Γ", "conduction_bottom_at": "Γ", "valence_spin_splitting_meV": 0, "valence_spin_splitting_coefficient_α_eV_Å": 0, "conduction_spin_splitting_meV": 0, "conduction_spin_splitting_coefficient_α_eV_Å": 0}, "structure": {"cell": {"a": 5.914, "b": 6.322, "c": 6.424}, "sites": [["Sn", "2a", 0, 0, 0], ["Ge", "2b", 0, 0.5, 0.5], ["Ge", "4f", 0.2527, 0.5, 0], ["O", "4i", 0, 0, 0.3144], ["O", "4j", 0.5, 0, 0.3107], ["O", "8n", 0.2667, 0.1998, 0]], "relaxed_in": "r²SCAN", "starting_structure": "an ordered model of a disordered alloy, made by putting other elements into a structure from the Materials Project or the Crystallography Open Database and relaxing it with the learned potential PET-OMat"}, "ground_state": {"method": "r²SCAN", "program": "dft", "energy_above_hull_meV_per_atom": 42, "magnetic_order": "none"}, "notes_on_the_results": {"notes": ["Without the coupling, neither edge is a threefold level that lies clear of the other bands, so no split-off energy is given."]}, "run_times": {"this_property": ["r²SCAN+SOC single point with band energies (12 atoms, 72 k-points, with a search for the band edges over many further k-points): 10 s on 16 vCPUs (AMD EPYC)."]}}